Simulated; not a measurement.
{"formula": "C7H5FeNO5", "space_group": "P2_1/c", "property": "magnetic ordering temperature, exchange couplings and magnons", "method": {"name": "r²SCAN+rVV10 fit to collinear orders' energies, with a classical Monte Carlo", "program": "The DFT code and UppASD 6.0.2", "known_error": "On insulators in our tests, it came within a quarter of the measured ordering temperature for 8 of 17, and was mostly too high."}, "notes": ["The couplings are from the energies of collinear orders, with the relaxed crystal held. 18 runs were made, in cells of up to 152 atoms. The k-meshes have 16 to 36 points.", "The Curie–Weiss temperature is much rougher than an ordering temperature, and can have the wrong sign where couplings compete.", "A coupling's neighbours are the number of such pairs that an atom of its first site has, on average.", "With the same couplings, quantum spins S would have mean-field and Curie–Weiss temperatures (S + 1)/S times as large as these classical ones.", "For Cr, Mn, Fe and Ni, r²SCAN's couplings are about 1.2 to 2.2 times too strong (judging by Alaei et al., arXiv:2504.15764). Classical spins order too low, which partly hides that in the temperature.", "The remaining notes are on the crystal's structure and ground state.", "Without a U, the gap in r²SCAN+rVV10 of a compound with moments on an open d shell can be several times too narrow.", "r²SCAN+rVV10 can choose the wrong magnetic order, or give one to a crystal that really has none."], "caution": "Some of these results are doubtful; see the notes after them.", "values": {"curie_temperature_K": 35, "mean_field_temperature_K": 69, "curie_weiss_temperature_K": 69, "model_keeps_the_order": true, "magnon_bandwidth_meV": 18, "spin_wave_stiffness_meV_Å2": 29, "exchange_stiffness_pJ_per_m": 0.25, "mean_spins_with_what_they_induce_μB": {"Fe": 4.0}, "chief_couplings": [{"pair": "Fe–Fe", "distance_Å": 4.42, "neighbours": 1, "J_meV": 1.07}, {"pair": "Fe–Fe", "distance_Å": 5.47, "neighbours": 2, "J_meV": 7.36}, {"pair": "Fe–Fe", "distance_Å": 8.2, "neighbours": 2, "J_meV": 0.46}, {"pair": "Fe–Fe", "distance_Å": 8.42, "neighbours": 2, "J_meV": 0.56}]}, "structure": {"cell": {"a": 8.42, "b": 10.546, "c": 8.175, "beta": 94.33}, "sites": [["N", "4e", 0.1429, 0.0659, 0.2974], ["H", "4e", 0.0119, 0.738, 0.9075], ["H", "4e", 0.0195, 0.5356, 0.6141], ["H", "4e", 0.2655, 0.6868, 0.0806], ["H", "4e", 0.4494, 0.6399, 0.8538], ["H", "4e", 0.4831, 0.663, 0.6742], ["Fe", "4e", 0.3662, 0.0778, 0.1996], ["C", "4e", 0.0116, 0.6816, 0.018], ["C", "4e", 0.0082, 0.0289, 0.2154], ["C", "4e", 0.1333, 0.1409, 0.4301], ["C", "4e", 0.1408, 0.5732, 0.2484], ["C", "4e", 0.1507, 0.6515, 0.1112], ["C", "4e", 0.2818, 0.5445, 0.3631], ["C", "4e", 0.2891, 0.1782, 0.5129], ["O", "4e", 0.2642, 0.0374, 0.9729], ["O", "4e", 0.2918, 0.2339, 0.6488], ["O", "4e", 0.4073, 0.6074, 0.3477], ["O", "4e", 0.4127, 0.6169, 0.7416], ["O", "4e", 0.4133, 0.1486, 0.4408]], "relaxed_in": "r²SCAN+rVV10", "starting_structure": "a measured one from the Crystallography Open Database"}, "ground_state": {"method": "r²SCAN+rVV10", "program": "dft", "energy_above_hull_meV_per_atom": 179, "magnetic_order": "ferromagnetic"}, "notes_on_the_results": {"notes": ["They are fitted to E = −Σ J e·e over pairs of unit vectors, so a positive J favours parallel spins. There are 10 couplings, out to 8.4 Å, which take in those of longer bonds. Of the couplings, 6 are too small to tell from none, and taken as none. The fit misses the energies by 0.49 meV per spin, where those energies span 18 meV per spin. With only 7 of the couplings it misses by 0.83, so the others may be standing in for something else, and the results are rough.", "All of one atom's couplings add up to: Fe +17.8 meV.", "In the model this order is stable against every small turn, so no spiral, canting or other order lies lower.", "The magnons are from linear spin-wave theory without anisotropy. Their stiffness is the geometric mean of three principal values that run from 13 to 65 meV Å².", "The remaining notes are on the crystal's structure and ground state.", "Its volume ends 10% smaller than in the measured structure from which it began."]}, "run_times": {"this_property": ["r²SCAN+rVV10 single point, 18 runs (spin-polarised): from 37 s (76 atoms, 36 k-points) to 80 s (152 atoms, 16 k-points) on 16 vCPUs (AMD EPYC), summing to 17 min.", "UppASD, classical Heisenberg Monte Carlo temperature scan with the model's ground state and spin waves (4 spins and 14 couplings per cell, supercells of some thousands of spins): 22 s on 16 vCPUs (AMD EPYC).", "Together these used 4.7 vCPU-hours."]}}